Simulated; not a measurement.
{"formula": "CuZrF6", "space_group": "P-1", "property": "surface energy and band edges", "of": {"face": "(1 1 1)", "termination": "F, with 2 F at 1.51 Å beneath it as cut"}, "method": {"name": "r²SCAN on a slab, with HSE06 for the band edges that are marked so", "program": "dft", "known_error": "Magnets with a gap are untested, and on ten faces of other crystals ionisation energies were on average 0.8 eV too low in r²SCAN and 0.4 eV off in HSE06, and up to 1.7 and 1.1 too low."}, "notes": ["The slab was started in the crystal's magnetic order, and no other was tried at the face.", "The band edges are the crystal's own, and leave out the face's states in the gap.", "The moments are sizes, for each element's outermost atoms, however deep those lie. Each is within a sphere whose radius is about 0.4 of its atom's shortest bond, so a change in that bond at the face changes the value by that alone.", "The cut isn't flat, but goes round some atoms.", "The cut breaks 6.6 Cu–F (1.93 Å) bonds per nm², for the two new faces together.", "The slab's atoms weren't shaken in DFT, so any distortion that orders the orbitals at the face may have been missed. In our tests with a U on six faces whose ions have a choice of orbitals, shaking lowered two surface energies, by 12 and 23%.", "The slab is bare and stoichiometric. A learned potential (PET-OMat) chose its cut and starting positions, from which r²SCAN relaxed it, with its middle held. A reconstruction may have been missed.", "The remaining notes are on the crystal's structure and ground state.", "r²SCAN can choose the wrong magnetic order, or give one to a crystal that really has none."], "caution": "The crystal's structure or ground state is in some doubt; see the notes after the results.", "structure": {"cell": {"a": 5.218, "b": 5.287, "c": 5.51, "alpha": 62.31, "beta": 89.77, "gamma": 62.03}, "sites": [["Cu", "1a", 0, 0, 0], ["Zr", "1f", 0.5, 0, 0.5], ["F", "2i", 0.1414, 0.1042, 0.2429], ["F", "2i", 0.2386, 0.1133, 0.7523], ["F", "2i", 0.3823, 0.4767, 0.2623]], "relaxed_in": "r²SCAN", "starting_structure": "a calculated one from the Materials Project", "slab": {"atoms": 80, "thickness_A": 18.9, "surface_cell": {"a": 5.41, "b": 11.18, "gamma": 87.0}}}, "values": {"surface_energy_J_per_m2": 0.27, "ionisation_energy_eV": 7.27, "electron_affinity_eV": 6.09, "ionisation_energy_hse06_eV": 9.31, "electron_affinity_hse06_eV": 4.59, "gap_at_face_eV": 0.4, "empty_surface_states_below_conduction_bottom_eV": 0.79, "tensile_surface_stress_averaged_over_directions_N_per_m": 0.8, "outer_atoms_move_out_from_slab_middle_A": {"F": 0.03}, "moment_within_spheres_of_topmost_atoms_μB": {"Cu": 0.8}, "their_moment_within_spheres_in_the_crystal_μB": {"Cu": 0.81}}, "ground_state": {"method": "r²SCAN", "program": "dft", "energy_above_hull_meV_per_atom": 44, "magnetic_order": "antiferromagnetic"}, "notes_on_the_results": {"notes": ["The remaining notes are on the crystal's structure and ground state.", "The crystal's relaxation began in space group R-3 with 8 atoms in the primitive cell, and didn't keep that symmetry.", "Without a U, the gap in r²SCAN of a compound with moments on an open d shell can be several times too narrow."]}, "run_times": {"this_property": ["The learned potential PET-OMat, first guess at the structure, which DFT may not use (16 atoms): 12 s on 4 vCPUs (Intel Xeon).", "The learned potential PET-OMat, screening and relaxations of candidate slabs, 3 runs (at most 96 atoms): from 1.8 min (1 face) to 6.4 min (12 faces) on 16 vCPUs, summing to 12 min.", "r²SCAN relaxation in a fixed cell, 6 runs (spin-polarised, cell with vacuum): from 52 s (48 atoms, 6 k-points, 8 steps) to 2.6 min (80 atoms, 10 k-points, 7 steps) on 16 vCPUs (AMD EPYC), summing to 11 min.", "r²SCAN single point, 12 runs (spin-polarised): from 9 s (16 atoms, 56 k-points) to 2.5 min (80 atoms, 12 k-points, cell with vacuum) on 16 vCPUs (AMD EPYC), summing to 10 min.", "r²SCAN single point with band energies, 3 runs (80 atoms, bands at 22 k-points, spin-polarised, cell with vacuum): from 2.2 min (8 k-points) to 4.8 min (12 k-points) on 16 vCPUs (AMD EPYC), summing to 10 min.", "r²SCAN single point with band energies (16 atoms, 32 k-points, bands at 1 k-point, spin-polarised): 20 s on 4 vCPUs (AMD EPYC).", "HSE06 single point with band energies (16 atoms, 32 k-points, bands at 3 k-points, spin-polarised): 44 s on 16 vCPUs (AMD EPYC).", "HSE06 single point, 3 runs (48 atoms, 6 k-points, spin-polarised, cell with vacuum): 58 to 75 min each on 16 vCPUs (AMD EPYC), summing to 3.2 h.", "Together these used 64 vCPU-hours.", "These runs were for 3 cuts of its faces together."]}}